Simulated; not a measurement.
{"material": "amorphous SiO₂/largely crystalline HfO₂ with an oxide layer of 50% Be and 50% Ti", "family": "dipole layers between amorphous silica and largely crystalline hafnia", "design": {"dopant": "Ti", "codopant": "Be", "share": 50}, "added_cations_1e14_per_cm2": {"Be": 3.63, "Ti": 3.63}, "method": "Learned potentials made this structure. NEP89 quenched the two films, and PET-MAD relaxed them, and then, with every mass set to 25 u, melted the middle of the stack at 5000 K, held it at 3200 K for 4.5 ps, cooled it to 1400 K in 9 ps and then to 100 K, and relaxed it. r²SCAN at 500 eV (PAW, Γ point, dipole correction) then relaxed it for up to 12 steps, towards 0.12 eV/Å. Atoms tagged 0 stayed where the potentials put them, and those tagged 2 moved as one body. The undoped stacks' and crystalline oxides' values were calculated beforehand in the DFT code, with the same PAW files. A threshold shift is the vacuum step of a blank, which is the same stack with a layer of HfO₂, less this stack's.", "check_against_measurements": "This method missed its check: for six elements, differences between mean shifts were 0.32 V off, where 0.25 was allowed and predicting no change gives 0.44. That supports a large change's direction, and not its size. The other quantities are unchecked. No measured shift was compared for Be. Measured with Ti alone, in other stacks: about +0.25 V for 1 nm of its oxide (Maeng et al., Applied Physics Letters 96, 082905, 2010).", "limits": "There is no silicon channel, gate metal or fixed charge, and the layer was put at the interface by hand. The potentials have no explicit long-range electrostatics. PET-MAD's energies favour large dipoles more than r²SCAN's do, so it probably exaggerates differences between layers. The slab's free faces can set its gap. The melt's height is fixed by an assumed volume for each oxide, which the added thickness mostly repeats.", "note": "This is one small glass. Its step scatters from glass to glass by 0.6 to 1.2 V, depending on the layer, so only the mean of many is a prediction. A state's shares are as the DFT code divides it among the atoms, and another division would give other shares.", "zero_of_the_shifts": "The blank only adds HfO₂ to HfO₂, which should shift nothing, yet its vacuum step lies 0.26 ± 0.05 V from that of the stack with no layer, for an unknown cause. So the zero of these shifts is unsure by about that much, and those from the blank were mostly more negative than the measured ones.", "threshold_shift_of_all_cells_V": {"mean": 0.081, "standard_error": 0.068, "cells": 128, "mean_from_the_stack_with_no_layer": 0.345}, "r2SCAN": {"vacuum_step_hafnia_less_silica_eV": -2.304, "slab_gap_eV": 3.594, "highest_filled_state_shares": {"O": 0.95, "Si": 0.03, "Hf": 0.0, "Be": 0.01, "Ti": 0.01}, "lowest_empty_state_shares": {"O": 0.22, "Si": 0.01, "Hf": 0.03, "Be": 0.0, "Ti": 0.73}, "threshold_shift_V": 1.297, "largest_force_left_eV_per_angstrom": 0.099, "dopants": {"Be": {"effective_coordination_number": 3.28, "oxygen_bond_angstrom": 1.572, "share_of_its_oxygens_on_Si": 0.31, "share_of_its_oxygens_on_Hf": 0.46}, "Ti": {"effective_coordination_number": 4.32, "oxygen_bond_angstrom": 1.867, "share_of_its_oxygens_on_Si": 0.53, "share_of_its_oxygens_on_Hf": 0.35}}, "Si_O_Si_bridges": 42, "oxygens_on_one_Si": 12, "O_O_bonds": 0}, "structure_from_the_learned_potentials": {"cell_angstrom": [10.5, 10.5, 28.0], "elements": "O Si O Si O O O O O O Si O Si O O O O Si O Si O O O Si O O Si O O O O Si Si Si O O Si O Si O O O O O O O Si Si Si O Si O Si Si O Si O O O O Si O Si Si O O O O O O Si O O Hf O O Hf Hf Hf Hf O Hf O O Hf O Hf Hf Hf Hf O Hf O O O Hf O O Hf Hf O O O O O O O O O O O Hf Hf O O O O O Hf O Hf Hf O Hf Hf O O O Hf O O O O O O O Hf O O O O O O O Be Be Ti O O O O O O Ti O O O Be O O Ti O Ti Be", "tags": "01110011101001001010010001100110000011100011000111010000011110111111101121121222211212222111122112211222212212121121222121121112222112111112121111111111111111111111", "positions_angstrom": [[3.092, 1.121, 7.488], [8.624, 8.972, 10.416], [5.381, 5.87, 9.546], [4.51, 9.696, 12.978], [2.183, 6.984, 5.697], [3.866, 6.94, 7.737], [1.666, 2.083, 9.657], [9.805, 8.275, 9.568], [1.551, 0.362, 11.644], [9.058, 6.115, 8.406], [2.343, 9.679, 10.84], [5.565, 9.463, 7.33], [1.804, 0.98, 8.453], [0.38, 6.071, 10.461], [3.583, 2.873, 5.674], [0.832, 9.074, 6.335], [9.404, 2.674, 10.354], [8.568, 6.41, 6.896], [2.171, 10.077, 9.271], [7.041, 9.083, 7.891], [3.903, 4.361, 7.971], [6.371, 1.105, 15.325], [1.005, 6.893, 8.008], [4.42, 4.039, 6.457], [9.868, 6.897, 6.006], [3.947, 0.305, 14.062], [4.573, 3.001, 12.436], [9.535, 0.22, 5.327], [8.294, 2.97, 7.957], [1.064, 2.845, 12.352], [3.838, 9.71, 11.503], [8.001, 0.454, 5.86], [0.483, 0.132, 6.062], [3.167, 1.306, 5.883], [6.786, 10.088, 5.122], [8.024, 4.979, 6.273], [1.825, 6.535, 11.071], [4.324, 8.237, 13.642], [6.175, 5.251, 10.809], [7.524, 7.674, 7.138], [7.779, 2.079, 5.681], [0.487, 0.898, 7.509], [7.259, 8.916, 9.496], [4.694, 8.143, 16.3], [7.997, 10.326, 7.389], [5.934, 3.531, 6.663], [3.774, 6.914, 6.093], [8.04, 3.12, 9.54], [1.884, 1.938, 11.291], [1.831, 8.161, 11.053], [7.532, 3.424, 6.605], [4.978, 8.07, 18.95], [3.947, 5.738, 8.844], [5.308, 9.598, 5.733], [4.627, 8.132, 5.381], [0.841, 7.464, 6.484], [4.285, 0.281, 5.315], [5.21, 4.212, 11.616], [6.122, 9.902, 12.79], [9.148, 10.482, 10.588], [8.552, 1.411, 10.977], [4.343, 5.45, 5.629], [10.318, 6.809, 9.139], [3.957, 7.46, 15.007], [7.411, 4.474, 10.092], [2.085, 6.037, 12.596], [3.474, 2.251, 11.533], [2.887, 5.871, 10.051], [7.196, 1.809, 10.104], [1.712, 0.873, 5.25], [1.39, 6.359, 14.048], [4.302, 5.929, 14.923], [3.667, 3.09, 20.871], [6.352, 8.424, 17.561], [5.623, 3.786, 15.728], [8.867, 8.337, 22.826], [0.923, 8.186, 16.942], [10.164, 3.085, 22.454], [2.253, 8.338, 21.353], [4.916, 3.086, 22.456], [6.388, 10.086, 21.064], [6.442, 1.323, 17.34], [2.391, 3.298, 17.293], [8.916, 6.585, 20.868], [9.133, 10.248, 18.736], [8.867, 1.339, 22.826], [10.164, 6.585, 22.454], [10.165, 10.085, 22.455], [7.501, 1.336, 21.35], [1.086, 4.908, 17.514], [2.44, 8.354, 19.262], [3.789, 3.197, 18.69], [10.041, 8.842, 15.666], [8.916, 10.085, 20.868], [3.618, 8.339, 22.829], [6.518, 4.566, 17.328], [8.309, 1.526, 12.545], [3.618, 4.842, 22.83], [2.252, 4.839, 21.354], [3.614, 6.635, 18.803], [1.664, 1.884, 15.205], [0.808, 4.836, 22.876], [3.618, 1.339, 22.828], [8.868, 4.838, 22.827], [1.139, 6.588, 21.065], [7.754, 8.342, 19.195], [8.918, 3.086, 20.868], [6.061, 8.335, 22.874], [2.788, 1.341, 19.1], [6.389, 3.085, 21.065], [10.27, 4.86, 19.046], [4.915, 10.085, 22.455], [1.298, 1.479, 17.139], [7.81, 9.956, 17.096], [6.06, 1.336, 22.877], [2.248, 6.606, 17.336], [1.138, 3.086, 21.067], [1.139, 10.088, 21.066], [7.502, 4.836, 21.35], [10.432, 1.336, 18.948], [2.251, 1.337, 21.354], [8.941, 6.58, 18.66], [10.216, 8.53, 18.512], [7.501, 8.336, 21.351], [3.556, 9.953, 18.712], [2.488, 4.839, 19.261], [5.471, 10.29, 18.17], [3.667, 10.087, 20.87], [4.915, 6.585, 22.454], [6.388, 6.586, 21.063], [3.667, 6.589, 20.87], [4.795, 5.14, 18.174], [7.979, 2.927, 17.04], [0.81, 8.336, 22.878], [10.436, 3.212, 17.108], [8.428, 10.127, 14.389], [9.192, 3.064, 18.794], [7.781, 1.32, 19.154], [7.766, 4.764, 19.122], [0.81, 1.335, 22.878], [7.283, 6.55, 17.312], [6.06, 4.835, 22.876], [2.024, 9.999, 17.244], [9.819, 0.858, 16.546], [9.345, 2.466, 16.113], [9.075, 10.148, 15.839], [7.1, 0.698, 13.582], [2.235, 7.504, 14.97], [6.642, 6.374, 11.796], [7.734, 7.407, 14.114], [5.75, 2.892, 18.416], [9.676, 2.886, 14.657], [0.002, 7.093, 13.711], [9.159, 8.344, 13.931], [1.244, 4.953, 14.899], [10.211, 6.423, 17.062], [8.472, 8.359, 11.93], [4.597, 4.501, 14.833], [4.305, 1.596, 16.738], [5.692, 2.042, 13.114], [0.835, 3.13, 14.176], [3.864, 3.42, 13.903], [4.58, 1.788, 14.945], [7.385, 7.352, 12.571]]}, "structure_after_r2SCAN": {"cell_angstrom": [10.5, 10.5, 28.0], "elements": "O Si O Si O O O O O O Si O Si O O O O Si O Si O O O Si O O Si O O O O Si Si Si O O Si O Si O O O O O O O Si Si Si O Si O Si Si O Si O O O O Si O Si Si O O O O O O Si O O Hf O O Hf Hf Hf Hf O Hf O O Hf O Hf Hf Hf Hf O Hf O O O Hf O O Hf Hf O O O O O O O O O O O Hf Hf O O O O O Hf O Hf Hf O Hf Hf O O O Hf O O O O O O O Hf O O O O O O O Be Be Ti O O O O O O Ti O O O Be O O Ti O Ti Be", "tags": "01110011101001001010010001100110000011100011000111010000011110111111101121121222211212222111122112211222212212121121222121121112222112111112121111111111111111111111", "positions_angstrom": [[3.092, 1.121, 7.488], [8.637, 8.953, 10.37], [5.397, 5.89, 9.508], [4.542, 9.63, 12.798], [2.183, 6.984, 5.697], [3.866, 6.94, 7.737], [1.63, 2.076, 9.635], [9.83, 8.28, 9.533], [1.582, 0.305, 11.612], [9.058, 6.115, 8.406], [2.352, 9.63, 10.77], [5.565, 9.463, 7.33], [1.804, 0.98, 8.453], [0.362, 6.057, 10.446], [3.583, 2.873, 5.674], [0.832, 9.074, 6.335], [9.418, 2.67, 10.322], [8.568, 6.41, 6.896], [2.133, 10.045, 9.222], [7.041, 9.083, 7.891], [3.903, 4.361, 7.971], [6.382, 1.012, 15.164], [1.005, 6.893, 8.008], [4.42, 4.039, 6.457], [9.868, 6.897, 6.006], [3.99, 0.24, 13.885], [4.596, 2.922, 12.277], [9.535, 0.22, 5.327], [8.294, 2.97, 7.957], [1.062, 2.8, 12.264], [3.885, 9.692, 11.324], [8.001, 0.454, 5.86], [0.483, 0.132, 6.062], [3.167, 1.306, 5.883], [6.786, 10.088, 5.122], [8.024, 4.979, 6.273], [1.816, 6.493, 11.036], [4.286, 8.165, 13.419], [6.174, 5.242, 10.76], [7.524, 7.674, 7.138], [7.779, 2.079, 5.681], [0.487, 0.898, 7.509], [7.254, 8.908, 9.494], [4.676, 8.057, 16.062], [7.997, 10.326, 7.389], [5.934, 3.531, 6.663], [3.774, 6.914, 6.093], [8.047, 3.128, 9.53], [1.893, 1.876, 11.239], [1.849, 8.119, 11.061], [7.532, 3.424, 6.605], [4.902, 7.918, 18.704], [3.947, 5.738, 8.844], [5.308, 9.598, 5.733], [4.627, 8.132, 5.381], [0.841, 7.464, 6.484], [4.285, 0.281, 5.315], [5.203, 4.152, 11.485], [6.16, 9.804, 12.636], [9.162, 10.461, 10.542], [8.578, 1.395, 10.915], [4.343, 5.45, 5.629], [10.32, 6.802, 9.122], [3.946, 7.365, 14.775], [7.44, 4.49, 10.079], [2.07, 5.906, 12.528], [3.489, 2.167, 11.403], [2.885, 5.83, 10.039], [7.205, 1.813, 10.091], [1.712, 0.873, 5.25], [1.36, 6.232, 13.955], [4.33, 5.843, 14.684], [3.595, 2.934, 20.637], [6.309, 8.287, 17.338], [5.603, 3.655, 15.513], [8.796, 8.181, 22.591], [0.906, 8.058, 16.808], [10.092, 2.93, 22.22], [2.181, 8.182, 21.119], [4.844, 2.93, 22.221], [6.316, 9.93, 20.829], [6.403, 1.188, 17.178], [2.341, 3.149, 17.056], [8.845, 6.429, 20.634], [9.093, 10.117, 18.516], [8.795, 1.183, 22.591], [10.092, 6.429, 22.219], [10.094, 9.929, 22.22], [7.43, 1.18, 21.116], [1.035, 4.768, 17.264], [2.36, 8.194, 19.009], [3.739, 3.041, 18.446], [10.035, 8.754, 15.541], [8.844, 9.929, 20.634], [3.547, 8.183, 22.595], [6.472, 4.435, 17.122], [8.355, 1.485, 12.487], [3.546, 4.687, 22.596], [2.18, 4.683, 21.12], [3.56, 6.465, 18.576], [1.553, 1.719, 15.005], [0.737, 4.68, 22.642], [3.546, 1.183, 22.594], [8.796, 4.682, 22.592], [1.067, 6.432, 20.831], [7.68, 8.191, 18.98], [8.846, 2.93, 20.633], [5.989, 8.179, 22.64], [2.738, 1.19, 18.869], [6.318, 2.93, 20.831], [10.204, 4.723, 18.814], [4.844, 9.929, 22.221], [1.247, 1.344, 16.94], [7.762, 9.806, 16.888], [5.988, 1.18, 22.642], [2.21, 6.452, 17.113], [1.067, 2.93, 20.832], [1.067, 9.932, 20.831], [7.431, 4.68, 21.116], [10.386, 1.202, 18.775], [2.179, 1.182, 21.12], [8.885, 6.444, 18.435], [10.158, 8.391, 18.353], [7.43, 8.181, 21.116], [3.512, 9.793, 18.481], [2.422, 4.679, 19.028], [5.424, 10.145, 17.97], [3.595, 9.932, 20.636], [4.843, 6.43, 22.22], [6.316, 6.43, 20.829], [3.596, 6.433, 20.636], [4.718, 4.984, 17.912], [7.933, 2.806, 16.848], [0.738, 8.181, 22.644], [10.39, 3.067, 16.904], [8.44, 10.028, 14.231], [9.152, 2.934, 18.582], [7.724, 1.168, 18.942], [7.7, 4.626, 18.913], [0.738, 1.18, 22.644], [7.237, 6.411, 17.099], [5.988, 4.679, 22.642], [1.98, 9.873, 17.031], [9.737, 0.743, 16.398], [9.28, 2.335, 15.934], [9.038, 10.026, 15.682], [7.123, 0.616, 13.445], [2.232, 7.393, 14.808], [6.572, 6.338, 11.803], [7.709, 7.357, 14.047], [5.714, 2.773, 18.224], [9.579, 2.797, 14.489], [-0.038, 6.938, 13.626], [9.158, 8.241, 13.826], [1.205, 4.842, 14.842], [10.167, 6.311, 16.864], [8.474, 8.288, 11.86], [4.61, 4.412, 14.621], [4.295, 1.497, 16.558], [5.724, 1.973, 12.954], [0.748, 3.03, 14.061], [3.859, 3.321, 13.734], [4.611, 1.73, 14.769], [7.351, 7.337, 12.504]]}, "run_times": ["melt and quench of 2 cells with the learned potential PET-MAD, 64 runs (164 atoms): 2,217 to 6,527 s each on 4 vCPUs (AMD EPYC, Intel Xeon).", "r²SCAN relaxation, 128 runs (164 atoms): 104 to 839 s each on 16 vCPUs (AMD EPYC, Intel Xeon).", "HSE06 single point, 4 runs (164 atoms): 380 to 562 s each on 16 vCPUs (AMD EPYC)."]}